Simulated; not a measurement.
{"title": "A matched pair for the selective deposition of HfO₂: HfCp₂Cl₂, with aniline as the inhibitor, on W(110) and on Si₃N₄", "precursor": "HfCp₂Cl₂ [dichlorobis(cyclopentadienyl)hafnium]", "inhibitor": "aniline", "co-reactant": "H₂O [water]", "series": ["Selective deposition: each precursor, after aniline, on two surfaces. The first is bare W(110), and the second is amorphous Si₃N₄ with 4.3 NH₂ and 4.3 NH per nm²", "Selective deposition: HfCp₂Cl₂ [dichlorobis(cyclopentadienyl)hafnium], after each inhibitor, on two surfaces. The first is bare W(110), and the second is amorphous Si₃N₄ with 4.3 NH₂ and 4.3 NH per nm²"], "method": "Plane-wave PAW DFT, on periodic slabs. Learned potentials quenched any glass and proposed the poses and paths, and r²SCAN+rVV10 refined the lowest, so it gives the structures, bond lengths and charges. The other functionals' energies are single points on those structures, with hybrids only where the slab has a gap. A lower pose or path may exist, and only a few sorts of first reaction were searched. On a layer those were up to three sorts at what is left of the surface, and one attack on the inhibitor.", "known_errors": "Such calculations failed our test of whether they predict a measured selectivity. A kinetic rule, which we fixed beforehand, turned their energies into a call of growth on one surface, on the other, or with no selectivity. It was right for 22 of 50 published cases (44%), where always saying “no selectivity” is right for 25. Of the 25 selective cases it got 6 and had 3 backwards, and it called 9 of the other 25 selective. Where all the functionals agreed it was right for 19 of 38. On 24 further cases it got 11, as does that same guess. This tests the slabs, the energies and that rule together, and says nothing of any one energy's accuracy. The simpler comparisons of rates that are given here weren't tested themselves, and neither they nor the methods' agreement should be read as a forecast of whether or where a film grows. Each surface is one small, ideal patch, which is taken to stay as it is. A rate is that of the most reactive site that was found, however scarce, so a face with few such sites can seem as reactive as one with many. Steps, grain boundaries, dirt, later reactions, the precursor's decomposition in the gas and the growth of nuclei are left out, so a ratio of first steps' rates isn't a film's selectivity. This method's transition states missed our check against measurements: r²SCAN+rVV10 put 18 of 19, mostly of small molecules on silicon and metals, lower against the gas than experiments do, and was off by 0.38 eV on average (76% of their mean size, or 3.7 decades in a rate at 250 °C), and rev-vdW-DF2 by 0.30 eV (59%). A second check judged r²SCAN+rVV10's mean errors by pass marks that we fixed beforehand. Its measurements are mostly of small molecules, and its desorptions mostly of weakly bound ones, near 200 K. The 55 free-energy barriers to desorption from metals were 22% off, mostly too high, which passes, but is no better than guessing one value for all (rev-vdW-DF2 was 30% off, mostly too low, and misses). Without Au and Ag r²SCAN+rVV10's error is 32%, which would miss. The 31 on bare oxides and graphite were 18% off, which passes (rev-vdW-DF2 was 29% off, and misses). The 20 prefactors of desorption were 1.5 decades off, mostly too high, which only just passes, but is no better than guessing one value for all. The 16 free-energy barriers to a first reaction on metals were 26% off, mostly too low, which misses (rev-vdW-DF2 was 26% off, mostly too low, and misses). The 14 free-energy barriers to a layer's decomposition on metals were 51% off, mostly too high, which misses, and is no better than guessing one value for all (rev-vdW-DF2 was 50% off, and misses). The worst was four times too high, in a perfect layer that left its fragments no free site, and 3 more layers gave no value. The 10 chances that a precursor reacts at a collision were 4.2 decades off, too high in 8, which misses, and is no better than guessing one value for all (rev-vdW-DF2 was 4.0 decades off, too high in 8, and misses). About half of those references are our estimates from the dose that saturates a face, whereas the calculation is for its best site. The 12 chances that H₂ or CH₄ reacts at a collision with a metal were 1.6 decades off, too high in 12, which passes (rev-vdW-DF2 was 1.0 decades off, too high in 10, and passes). The 43 full layers' densities were 27% off, which misses. On metals the outcome was right for 42 of 43 molecules that react on heating, and 18 of 27 that leave whole, which misses. Another 5 of its slowest cases hadn't ended. No rate was checked for a precursor of Mo, Ru or Hf, on a native oxide, or for any precursor on a layer. The Si₃N₄ slab isn't in its lowest form. The values here count from the slab as it was prepared, unless they say otherwise.", "definitions": "Energies are electronic ones, in eV, with no zero-point term. A binding energy, a top and a reaction energy count from the surface and the molecule apart, and are negative where they lie lower. A reaction's top is its highest saddle, or what stands in for one, and its products may lie higher still. Its barrier is that top above the whole molecule's bound state, as it's given. No barrier was searched between that state and the gas or a path's start, so the desorption barrier is taken as the binding's size. A reaction's values are those of the site where its path was followed, and its product may lie lower at another. A table of the fastest reaction's rates takes each method's own fastest at each temperature. But on a layer each reaction's way in from the gas was followed too, and gives the top where it's the harder step. A layer's loss counts from the intact layer, with any co-reactant apart. It's that of one of the better-held molecules, so a weaker one may go sooner, and the last ones later. A method that has no value for it is given r²SCAN+rVV10's in the fates. Those and the uptakes are a freshly dosed layer's, before any co-reactant. A star marks what is bound to the surface, and ·H a molecule or ligand that has taken up a hydrogen.", "rates": {"about": "Rates are by transition-state theory, from each named method's energies on r²SCAN+rVV10's structures, with a value for each temperature. The spread is the range of the methods' logarithms. rev-vdW-DF2 and optB88-vdW are close kin, so their agreement shows little. Gases are ideal, with their translation, rigid rotation, symmetry number and spin. Calculated vibrations are r²SCAN+rVV10's harmonic ones, of the whole molecule and of the surface's light atoms that it engages. A small imaginary one counts as real, and any under 50 cm⁻¹ is raised to that. Estimated vibrations come from a rule of ours, which turns a gas's rigid motions into soft vibrations and is fitted to calculated ones, so their prefactors are only typical ones. On 919 calculated states, most of them outside that fit, it misses the free energy's thermal part by 12% on average (about 13-fold in a rate at 280 °C), and by far more with bulky ligands, so it's shifted to match a like calculated state where there is one. For a bulky precursor that is bonded or reacting on an insulator's layer, that shift instead comes from fits of ours to how tightly its structure is held, made on about 4,000 calculated states. With each face left out in turn, they miss those states' thermal part by 5% on average (about threefold in a rate at 250 °C). They're less sure in the most crowded states, and at a top that is no saddle. On a conductor's layer the same fits are used, and are less sure, since they were made on insulators. They're corrected there by half of their mean miss on the clean face, for that precursor or else for others. Every site is taken to cover 0.2 nm², to match the calculated one, to ignore its neighbours and to trap each molecule that strikes it while it's empty. Desorption follows from that by detailed balance. “At once” marks a constant over kT/h, about 10¹³ s⁻¹, where this theory fails and no spread is given. A reaction's rate is how fast an unreacted site is converted for good, if that were its only reaction. A product can fall back until its by-product leaves, or until a further step uses it up, which is assumed to take a second. Only the time that a site spends unreacted is counted, so a rate can exceed that step's. A reaction with no barrier, whose product lies below the bound molecule, is taken straight from the gas, with no wait as that molecule, so its rate is an upper limit. A layer's group that leaves as a molecule counts as lost only once it's in the gas. An H atom that splits off an arriving molecule on a metal is assumed not to return. The rate includes the wait for a molecule, so it can't exceed the collisions, and methods that all reach that limit may still differ on the barrier. Tunnelling, other conformers and a weakly bound molecule's free gliding are left out, so the spread isn't the whole error. These are single steps on an ideal face, and not rates of growth.", "celsius": [150, 250, 350], "pressures_Pa": {"precursor": 10, "inhibitor": 100, "co-reactant": 100}}, "surfaces": {"W(110)": {"is": "bare W(110)", "work_function_eV": {"r²SCAN+rVV10": 4.99}}, "Si₃N₄": {"is": "amorphous Si₃N₄ with 4.3 NH₂ and 4.3 NH per nm²", "note": "This is one patch of 1.2 nm² of one glass, whose sites differ from each other and from other patches'. Its top has tetrahedra that share an edge, which may be unusually reactive.", "its_form_here": "These are the values of another form of the surface, 0.02 eV below the prepared one in r²SCAN+rVV10, to which it relaxed once a molecule was taken off.", "slab's_band_edges_from_the_vacuum_eV": {"r²SCAN+rVV10": {"highest_filled": -4.76, "lowest_empty": -0.85}, "HSE06-D3(BJ)": {"highest_filled": -5.39, "lowest_empty": -0.79}}}}, "precursor_on_the_clean_surfaces": {"W(110)": {"cell": "1.13 nm², 64 atoms before the gas, 3×3 k-points and 510 eV", "doubts": ["Some of these results are doubtful; see the notes after them."], "whole_molecule": {"held_by": "4 bonds between its C and the face's W, 4 bonds between its Cl and the face's W, 3 bonds between its Hf and the face's W and 1 bond between its H and the face's W", "shortest_distances_Å": {"its C to the face's W": 2.22, "its Cl to the face's W": 2.51, "its Hf to the face's W": 3.09}, "its_most_stretched_bond": "Hf–C, by 23%", "bader_charge_of_the_bound_molecule_e": -1.36, "binding_energy_eV": {"r²SCAN+rVV10": -2.34, "rev-vdW-DF2": -1.89, "optB88-vdW": -1.59, "spread": "0.75 eV (32%)"}, "vibrations": "calculated", "desorption": {"log10_prefactor_per_second_at_250_C": 18.8, "log10_rate_constant_per_second": {"r²SCAN+rVV10": [-10.9, -5.2, -1.4], "rev-vdW-DF2": [-5.5, -0.9, 2.3], "optB88-vdW": [-2.0, 2.0, 4.7], "spread": [8.9, 7.2, 6.1]}}}, "fastest_reaction_by_r²SCAN+rVV10_at_250_C": {"equation": "HfCp₂Cl₂ → Hf(C₅H₅)₂Cl* + Cl*", "doubts": ["Some of these results are doubtful; see the notes after them."], "sort": "scission of its Hf–Cl bond", "bader_charge_of_the_gas's_atoms_at_its_end_e": -0.89, "reaction_energy_eV": {"r²SCAN+rVV10": -2.8, "rev-vdW-DF2": -2.36, "optB88-vdW": -2.14, "spread": "0.66 eV (24%)"}, "vibrations": "calculated", "notes_on_the_results": {"doubts": ["No barrier was found on the path to its product, so its rate is an upper limit.", "Its reaction energy is that of a lower form of the product, to which no way was calculated."]}}, "other_reactions": [{"equation": "HfCp₂Cl₂ → HfC₁₀H₈Cl* + H* + H* + Cl*, in which further bonds part too", "doubts": ["Some of these results are doubtful; see the notes after them."], "r²SCAN+rVV10": {"reaction_energy_eV": -6.07}, "notes_on_the_results": {"doubts": ["One of its bonds parts where no saddle was located, so its saddle is that of another stage.", "Its saddle is very loose, or another motion's.", "Bonds other than its own changed too, and the energies include that.", "Its reaction energy is that of a lower form of the product, to which no way was calculated."]}}], "notes_on_the_results": {"doubts": ["The bound molecule has a bond far longer than in the gas (Hf–C, by 23%), so it's only loosely called whole."]}}, "Si₃N₄": {"cell": "1.16 nm², 105 atoms before the gas, 1×1 k-points and 510 eV", "whole_molecule": {"held_by": "no bond or hydrogen bond, going by distances", "shortest_distances_Å": {"its C to the face's H": 2.35}, "bader_charge_of_the_bound_molecule_e": -0.03, "binding_energy_eV": {"r²SCAN+rVV10": -0.97, "rev-vdW-DF2": -0.85, "optB88-vdW": -1.08, "HSE06-D3(BJ)": -1.12, "ωB97M-V": -1.09, "spread": "0.27 eV (28%)"}, "vibrations": "calculated", "desorption": {"log10_prefactor_per_second_at_250_C": 17.8, "log10_rate_constant_per_second": {"r²SCAN+rVV10": [7.6, 9.6, 10.9], "rev-vdW-DF2": [9.0, 10.7, 11.8], "optB88-vdW": [6.2, 8.4, 9.9], "HSE06-D3(BJ)": [5.7, 8.1, 9.6], "ωB97M-V": [6.2, 8.4, 9.9], "spread": [3.3, 2.6, 2.2]}}}, "fastest_reaction_by_r²SCAN+rVV10_at_250_C": {"equation": "N–H* + HfCp₂Cl₂ → N–Hf(C₅H₅)₂Cl* + HCl", "sort": "exchange of its Cl with the face's N–H", "lengths_at_its_top_Å": {"N–H, parting": 1.49, "Hf–Cl, parting": 2.65, "Hf–N, forming": 2.22}, "reaction_energy_with_the_by_product_in_the_gas_eV": {"r²SCAN+rVV10": 0.54, "rev-vdW-DF2": 0.53, "optB88-vdW": 0.36, "HSE06-D3(BJ)": 0.37, "ωB97M-V": 0.43, "spread": "0.18 eV (33%)"}, "vibrations": "calculated", "log10_prefactor_per_second_at_250_C": 11.5, "notes_on_the_results": {"doubts": ["At its path's end the HCl has given its proton to another atom, so its desorption energy includes its forming again."]}}, "other_reactions": [{"equation": "N–H* + HfCp₂Cl₂ → N–Hf(C₅H₅)Cl₂* + CpH", "doubts": ["Some of these results are doubtful; see the notes after them."], "r²SCAN+rVV10": {"reaction_energy_with_the_by_product_in_the_gas_eV": 0.75, "the_same_with_the_product_settled_to_a_lower_form_which_the_rates_do_not_use_eV": 0.08}, "notes_on_the_results": {"doubts": ["A stretch of its way has no located saddle, and a higher one may lie there."]}}]}}, "inhibitor_on_the_clean_surfaces": {"W(110)": {"cell": "1.13 nm², 64 atoms before the gas, 3×3 k-points and 510 eV", "whole_molecule": {"held_by": "10 bonds between its C and the face's W and 1 bond between its N and the face's W", "shortest_distances_Å": {"its C to the face's W": 2.19, "its N to the face's W": 2.28}, "its_most_stretched_bond": "C–C, by 6%", "bader_charge_of_the_bound_molecule_e": -1.12, "binding_energy_eV": {"r²SCAN+rVV10": -3.68, "rev-vdW-DF2": -3.2, "optB88-vdW": -2.91, "spread": "0.77 eV (21%)"}, "vibrations": "calculated", "desorption": {"log10_prefactor_per_second_at_250_C": 19.5, "log10_rate_constant_per_second": {"r²SCAN+rVV10": [-24.6, -16.1, -10.4], "rev-vdW-DF2": [-18.8, -11.5, -6.5], "optB88-vdW": [-15.3, -8.7, -4.2], "spread": [9.3, 7.4, 6.2]}}}, "fastest_reaction_by_r²SCAN+rVV10_at_250_C": {"equation": "aniline → NHPh* + H*, by N–H scission", "doubts": ["Some of these results are doubtful; see the notes after them."], "sort": "scission of its N–H bond", "lengths_at_its_top_Å": {"N–H, parting": 1.38}, "bader_charge_of_the_gas's_atoms_at_its_end_e": -1.82, "vibrations": "calculated", "log10_prefactor_per_second_at_250_C": 13.5, "notes_on_the_results": {"doubts": ["By r²SCAN+rVV10 at 250 °C its H could return within a second, so its rate holds only if that H is carried off.", "Its reaction energy is that of a lower form of the product, to which no way was calculated."]}}, "other_reactions": [{"equation": "aniline → C₆H₆N* + H*, by C–H scission"}]}, "Si₃N₄": {"cell": "1.16 nm², 105 atoms before the gas, 1×1 k-points and 510 eV", "whole_molecule": {"held_by": "1 hydrogen bond between its H and the face's N", "shortest_distances_Å": {"its H to the face's N": 2.11}, "bader_charge_of_the_bound_molecule_e": -0.02, "binding_energy_eV": {"r²SCAN+rVV10": -0.89, "rev-vdW-DF2": -0.82, "optB88-vdW": -0.97, "HSE06-D3(BJ)": -0.98, "ωB97M-V": -0.91, "spread": "0.16 eV (18%)"}, "vibrations": "calculated", "desorption": {"log10_prefactor_per_second_at_250_C": 17.1, "log10_rate_constant_per_second": {"r²SCAN+rVV10": [7.8, 9.6, 10.8], "rev-vdW-DF2": [8.7, 10.3, 11.4], "optB88-vdW": [6.8, 8.8, 10.1], "HSE06-D3(BJ)": [6.8, 8.8, 10.1], "ωB97M-V": [7.6, 9.4, 10.7], "spread": [1.9, 1.5, 1.3]}}}, "fastest_reaction_by_r²SCAN+rVV10_at_250_C": {"equation": "aniline → NHPh* + H*, by N–H scission, opening one of the face's Si–N bonds", "sort": "scission of its N–H bond", "lengths_at_its_top_Å": {"N–H, parting": 1.36, "N–Si, parting": 1.89, "H–N, forming": 1.26, "N–Si, forming": 2.05}, "bader_charge_of_the_gas's_atoms_at_its_end_e": -0.46, "vibrations": "calculated", "log10_prefactor_per_second_at_250_C": 11.9}, "other_reactions": [{"equation": "NH₂* + aniline → NHPh* + NH₃", "r²SCAN+rVV10": {"reaction_energy_with_the_by_product_in_the_gas_eV": -0.27}}]}}, "inhibitor_layers": {"W(110)": {"form": "a layer of C₆H₆N from aniline, held by N–W and C–W bonds (aniline → C₆H₆N* + ½ H₂)", "molecules_in_the_cell": 4, "molecules_per_nm2": 2.7, "height_Å": 3.5, "bonds_to_the_face": {"N–W": {"for_each_molecule": 2.0, "mean_Å": 2.21}, "C–W": {"for_each_molecule": 6.0, "mean_Å": 2.4}}, "share_of_the_face_hidden_from_above": 0.9, "widest_opening_from_above_Å": 1.9, "widest_opening_with_one_missing_Å": 4.2, "energy_of_adding_the_first_eV": {"r²SCAN+rVV10": -3.16, "rev-vdW-DF2": -2.84, "optB88-vdW": -2.62, "spread": "0.54 eV (17%)"}, "loss_by_H₂O": {"equation": "C₆H₆N* + H₂O → aniline + OH*", "doubts": ["Some of these results are doubtful; see the notes after them."], "note": "In r²SCAN+rVV10 its top is crossed far faster than this, and the rate is set by the escape of what leaves.", "vibrations": "calculated", "notes_on_the_results": {"doubts": ["The layer is crowded, in that its weakest molecule gains 1.6 eV less than a lone one in r²SCAN+rVV10. Any one molecule's loss can relieve that, so a fast loss may only thin the layer."]}}}, "Si₃N₄": {"no_layer": "No layer was built, since by r²SCAN+rVV10 the whole molecule leaves within a second even at 100 °C, and no reaction that was found would leave a lasting product within an hour at 1 kPa and up to 400 °C."}}, "precursor_on_a_full_layer": {"W(110)": {"cell": "1.48 nm², with 136 atoms in the slab and its layer, 2×2 k-points and a cutoff of 510 eV", "whole_molecule": {"held_by": "no bond or hydrogen bond, going by distances", "shortest_distances_Å": {"its H to an inhibitor's H": 2.06}, "height_of_its_Hf_above_the_undisturbed_layer's_highest_heavy_atom_Å": 1.6, "bader_charge_of_the_bound_molecule_e": -0.01, "binding_energy_eV": {"r²SCAN+rVV10": -0.92, "rev-vdW-DF2": -0.78, "optB88-vdW": -1.02, "spread": "0.24 eV (26%)"}, "vibrations": "estimated", "desorption": {"log10_prefactor_per_second_at_250_C": 17.6, "log10_rate_constant_per_second": {"r²SCAN+rVV10": [8.0, 9.8, 11.1], "rev-vdW-DF2": [9.6, 11.2, 12.2], "optB88-vdW": [6.8, 8.9, 10.3], "spread": [2.8, 2.3, 1.9]}}}, "other_reactions": [{"equation": "HfCp₂Cl₂ → C₁₀H₉Cl₂Hf* + H*, by C–H scission", "r²SCAN+rVV10": {"reaction_energy_eV": -0.33}}, {"equation": "[C₆H₆N]* + HfCp₂Cl₂ → Cl* + [C₆H₆N]Hf(C₅H₅)₂Cl*, where the inhibitor's group is in square brackets", "doubts": ["Some of these results are doubtful; see the notes after them."], "r²SCAN+rVV10": {"reaction_energy_eV": -0.91}, "notes_on_the_results": {"doubts": ["Its saddle wasn't followed down to the reactants and the products."]}}]}}, "precursor_on_a_layer_with_one_molecule_missing": {"W(110)": {"cell": "1.48 nm², with 123 atoms in the slab and its layer, 2×2 k-points and a cutoff of 510 eV", "not_searched": ["The products of scission of its Hf–Cl bond didn't keep their bonds as DFT relaxed them."], "whole_molecule": {"held_by": "bonding of its C to the face's W", "shortest_distances_Å": {"its C to the face's W": 2.18}, "height_of_its_Hf_above_the_undisturbed_layer's_highest_heavy_atom_Å": 1.9, "bader_charge_of_the_bound_molecule_e": -1.29, "binding_energy_eV": {"r²SCAN+rVV10": -1.52, "rev-vdW-DF2": -1.23, "optB88-vdW": -1.14, "spread": "0.38 eV (25%)"}, "vibrations": "estimated", "desorption": {"log10_prefactor_per_second_at_250_C": 19.6, "log10_rate_constant_per_second": {"r²SCAN+rVV10": [1.9, 5.3, 7.6], "rev-vdW-DF2": [5.4, 10.0], "optB88-vdW": [6.5, 9.0, 10.7]}}}, "fastest_reaction_by_r²SCAN+rVV10_at_250_C": {"equation": "HfCp₂Cl₂ → C₁₀H₉Cl₂Hf* + H*, by C–H scission", "doubts": ["Some of these results are doubtful; see the notes after them."], "sort": "scission of one of its C–H bonds", "lengths_at_its_top_Å": {"C–H, parting": 1.36}, "reaction_energy_eV": {"r²SCAN+rVV10": -1.68, "rev-vdW-DF2": -1.4, "optB88-vdW": -1.5, "spread": "0.28 eV (17%)"}, "vibrations": "estimated", "log10_prefactor_per_second_at_250_C": 13.8, "notes_on_the_results": {"doubts": ["By r²SCAN+rVV10 at 250 °C its H could return within a second, so its rate holds only if that H is carried off."]}}}}, "comparison": {"about": "These are calculated steps on ideal slabs, and no forecast of whether or where a film grows, even where the methods agree. A rule that we built on such steps called 22 of 50 published cases of selective deposition rightly (44%), where always saying “no selectivity” gets 25. What follows comes from the same states as the rates above. The precursor's uptake is how often an empty site gains it for at least a second. Where the bound molecule stays that long, every collision is assumed to count, less any that a calculated saddle before that state turns back. Otherwise it's the collisions times the chance of its likeliest reaction that leaves its central atom there. It has a range where a product can fall back or carry that atom off, or where the whole molecule, if it ignored its neighbours, would fill most sites but leaves within a second, as the further step that uses that state up takes a second or no time. Where r²SCAN+rVV10 has a by-product leave within that second, its calculated exit is the further step, and gives no range. By our own criterion the inhibitor stays where a lone molecule takes the layer's form within 100 s at 100 Pa, and then can't return to the gas within a second. A form that loses an H to a metal, or an acidic one to a bare metallic nitride's N or a metal's adsorbed O (whose hop to the metal is assumed), stays instead unless it's over 0.2 eV uphill in free energy, with that H adsorbed or gone as H₂ at 0.1 Pa, and always where we lack the H's energy. The layer is then taken to be complete, unless heat removes one of its molecules, or takes one over the top of a scission on a metal (other than a β hydrogen's), within a second, which may only thin it, and the precursor then has no rate. Nor has it where a form that wouldn't last crosses such a top, or loses one of two fragments other than H, sooner than it returns to the gas. Otherwise, where no form stays the surface is taken to be clean, though a few molecules may still break there, and where only another form does, whose layer wasn't calculated, the precursor has no rate. A layer is full by our own cut-off on what a further molecule gains, and a missing molecule's site is as it was before the inhibitor came. Further bonds, cross-links and reactions of a molecule's leftover ligands are left out, and only a few sorts of loss were searched. A form that has given off a by-product is assumed not to return, though on a hydroxylated oxide it might, by taking a neighbouring OH's proton.", "the_inhibitor's_fate": {"W(110)": {"note": "These leave out its decomposition, which has no calculated rate.", "r²SCAN+rVV10": ["stays unless it decomposes", "stays unless it decomposes", "stays unless it decomposes"], "rev-vdW-DF2": ["stays unless it decomposes", "stays unless it decomposes", "stays unless it decomposes"], "optB88-vdW": ["stays unless it decomposes", "stays unless it decomposes", "stays unless it decomposes"]}, "Si₃N₄": {"r²SCAN+rVV10": ["reacts too slowly to stay", "reacts too slowly to stay", "reacts too slowly to stay"], "rev-vdW-DF2": ["reacts too slowly to stay", "reacts too slowly to stay", "reacts too slowly to stay"], "optB88-vdW": ["reacts too slowly to stay", "reacts too slowly to stay", "reacts too slowly to stay"], "HSE06-D3(BJ)": ["reacts too slowly to stay", "reacts too slowly to stay", "reacts too slowly to stay"], "ωB97M-V": ["reacts too slowly to stay", "reacts too slowly to stay", "reacts too slowly to stay"]}}, "log10_of_the_precursor's_uptake_on_W(110)_over_that_on_Si₃N₄": {"without the inhibitor": {"r²SCAN+rVV10": [7.2, 6.7], "rev-vdW-DF2": [8.1, 7.3, 7.0], "optB88-vdW": [6.1, 5.6, 5.6]}}, "at_250_C": {"the inhibitor": "By r²SCAN+rVV10, on W(110) the inhibitor stays unless it decomposes, and on Si₃N₄ it reacts too slowly to stay. On W(110) no rate is given for the layer's loss by heat.", "without the inhibitor": "By r²SCAN+rVV10, on W(110) the precursor binds by 2.3 eV and stays, and is assumed to be taken up at every collision, which is an upper limit, as any barrier on its way in is left out. On W(110) its bound state already has a bond far longer than in the gas, and so is partly reacted. On Si₃N₄ the precursor is taken up by reacting (N–H* + HfCp₂Cl₂ → N–Hf(C₅H₅)₂Cl* + HCl), at about 10^-3 s⁻¹. Its calculated uptake is at least tenfold faster on W(110) by all 3 methods."}}, "run_times": {"about": "Measured hours of all the calculations that this pair draws on, most of which other records share. A card is a GPU.", "programs": ["dft", "dft", "PET-MAD-S 1.6.0", "simple-dftd3 1.7"], "r²SCAN+rVV10": {"core_hours": 995.52, "card_hours": 0.4}, "rev-vdW-DF2": {"core_hours": 134.87}, "optB88-vdW": {"core_hours": 154.33}, "HSE06-D3(BJ)": {"core_hours": 0.21, "card_hours": 0.1}, "ωB97M-V": {"core_hours": 0.56, "card_hours": 0.19}, "searches, and other runs": {"core_hours": 483.73, "card_hours": 0.28}}}